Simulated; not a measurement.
{"formula": "KCoFe(PO4)2", "space_group": "P2_1/c", "property": "Bader charges", "method": {"name": "r²SCAN+U (U = 2.3 eV on Co and 2.5 eV on Fe), with Bader's analysis of the density", "program": "our DFT code", "known_error": "In our tests on over 100 crystals, our DFT code's and VASP's mean charges of an element differed by 0.01 e in the median, and by about 0.3 e at most, in perchlorates, where our DFT code's match a calculation with all the electrons."}, "notes": ["Sites are numbered by element in the order of the structure's list, and are given only where an element's atoms differ by 0.05 e or more.", "A Bader charge is not an oxidation state: in a salt it's usually smaller, and in an alloy it also counts how the atoms share the space.", "Our own script averages the atoms' charges, and gives any maximum of the density on a bond between two like atoms of a non-metal or metalloid to those atoms.", "The remaining notes are on the crystal's structure and ground state.", "In our tests on oxides, the gap in r²SCAN with a U missed measured ones by 0.5 eV on average, and was about as often too wide as too narrow.", "r²SCAN+U can choose the wrong magnetic order, or give one to a crystal that really has none."], "caution": "The crystal's structure or ground state is in some doubt; see the notes after the results.", "structure": {"cell": {"a": 5.172, "b": 14.474, "c": 9.308, "beta": 104.92}, "sites": [["K", "4e", 0.1721, 0.1754, 0.3182], ["Co", "4e", 0.2481, 0.0485, 0.9675], ["Fe", "4e", 0.2266, 0.6284, 0.8826], ["P", "4e", 0.2545, 0.6729, 0.5388], ["P", "4e", 0.3082, 0.0071, 0.6773], ["O", "4e", 0.06, 0.0482, 0.7224], ["O", "4e", 0.0894, 0.5862, 0.471], ["O", "4e", 0.1149, 0.7442, 0.9454], ["O", "4e", 0.2241, 0.5803, 0.0853], ["O", "4e", 0.2306, 0.6896, 0.6975], ["O", "4e", 0.4152, 0.0799, 0.5866], ["O", "4e", 0.4529, 0.167, 0.9653], ["O", "4e", 0.4933, 0.0142, 0.1742]], "relaxed_in": "r²SCAN+U (U = 2.3 eV on Co and 2.5 eV on Fe)", "starting_structure": "a calculated one from the Materials Project"}, "values": {"mean_charges_e": {"K": 0.9, "Co": 1.47, "Fe": 2.0, "P": 3.88, "O": -1.52}, "charges_of_unlike_sites_e": {"O1": -1.49, "O2": -1.52, "O3": -1.49, "O4": -1.53, "O5": -1.51, "O6": -1.51, "O7": -1.54, "O8": -1.55}, "mean_basin_volumes_Å3": {"K": 20.3, "Co": 9.4, "Fe": 8.6, "P": 2.8, "O": 15.4}}, "ground_state": {"method": "r²SCAN+U", "program": "our DFT code", "energy_above_hull_meV_per_atom": 0, "magnetic_order": "ferrimagnetic", "kind_of_order_is_decided_in_this_method": false}, "notes_on_the_results": {"notes": ["The remaining notes are on the crystal's structure and ground state.", "The magnetic order is undecided, since the lowest states are too close to rank with confidence.", "The gap depends on the order: in r²SCAN+U and on the same k-points, another state, with opposed spins and no net moment, has a gap that is 0.16 eV wider."]}, "run_times": {"this_property": ["Our DFT code, r²SCAN+U single point with Bader charges (52 atoms, 64 k-points, spin-polarised): 3.4 min on 16 vCPUs (AMD EPYC)."]}}